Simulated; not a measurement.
{"formula": "CrNi3P4", "space_group": "Pm", "property": "band gap", "method": {"name": "HSE06, without phonons or spin–orbit coupling", "program": "dft", "known_error": "In our tests HSE06 closed several narrow gaps, of up to 0.3 eV, and an optical one of 0.75 eV. A zero can also be false where the real crystal has a lower symmetry."}, "notes": ["The run keeps the crystal's symmetry, so it could miss a gap that needs orbitals or charges to order.", "The remaining notes are on the crystal's structure and ground state.", "r²SCAN puts the magnetic metals Cr, Fe and Co too low in energy beside many of their compounds, so one that has been made can seem unstable, most of all where that element is among its competing phases.", "r²SCAN can give a metal moments that are too large, or that the real one lacks, and can choose the wrong order."], "structure": {"cell": {"a": 5.123, "b": 3.287, "c": 5.783, "beta": 90.04}, "sites": [["Cr", "1a", 0, 0, 0], ["Ni", "1a", 0.496, 0, 0.9003], ["Ni", "1b", 0.0066, 0.5, 0.3991], ["Ni", "1b", 0.5082, 0.5, 0.483], ["P", "1a", 0.3058, 0, 0.2739], ["P", "1a", 0.8087, 0, 0.6203], ["P", "1b", 0.2054, 0.5, 0.7699], ["P", "1b", 0.6977, 0.5, 0.1178]], "relaxed_in": "r²SCAN", "starting_structure": "a calculated one, made by putting other elements into a structure from the Materials Project or the Crystallography Open Database and relaxing it with the learned potential PET-OMat"}, "values": {"band_gap_eV": 0.0}, "ground_state": {"method": "r²SCAN", "program": "dft", "energy_above_hull_meV_per_atom": 68, "band_gap_eV": 0.0, "magnetic_order": "antiferromagnetic"}, "run_times": {"this_property": ["HSE06 single point with band energies (16 atoms, 72 k-points, bands at 8 k-points, spin-polarised): 1.8 min on 16 vCPUs (AMD EPYC).", "HSE06 single point (16 atoms, 72 k-points, spin-polarised): 1.7 min on 16 vCPUs (AMD EPYC).", "Together these used 56 vCPU-minutes."]}}